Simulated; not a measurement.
{"material": "amorphous Y₀.₈Be₀.₂O₁.₄ on Si", "family": "amorphous insulators on silicon, germanium and other cubic channels", "design": {"channel": "Si", "host": "Y", "guest": "Be", "share": 0.2, "nitrogen": 0}, "what": "one cell of amorphous Y₀.₈Be₀.₂O₁.₄", "formula": "Be9Y36O63", "method": "Quenched from the melt with the learned potential PET-MAD, which also gave the vibrations, and relaxed with its cell in r²SCAN (our DFT code). The gap with vibrations is from one snapshot, so its difference from the gap at rest is noisy. A gap is at Γ. It passes over one filled level for every 20 anions, and up to as many empty ones that are spread over fewer than ten atoms. The optical permittivity is from r²SCAN in VASP.", "check_against_measurements": {"summary": "This method failed its check, against internal photoemission from one group on 12 channels and photoemission from seven groups on silicon. Between channels, a change in the insulator's conduction edge over the channel's valence edge was 0.68 eV off (root mean square), where 0.5 was allowed and predicting no change gives 0.70. A change of insulator was 0.69 eV off for electrons, against 0.64, and 0.87 for holes, against 0.92. Without silica, both were about twice as far off as predicting no change. Against internal photoemission, the conduction edges of insulators other than silica lay 0.5 eV too low on silicon, on average, and 0.5 eV too high on germanium. Barriers for holes were 0.7 eV too high on average, and Al₂O₃'s and HfO₂'s on silicon 0.9 to 2.3 eV too high. Nine of the alloy channels weren't compared, SiGe among them. The channel's gap, which the barrier for electrons subtracts, is unchecked, as are the density, the permittivity and the bonds.", "properties": {}}, "caveats": ["By our own rule, a cell is partly crystallised if its cations' strongest Bragg peak is over half a perfect crystal's. Glassy ones have 0.15 to 0.4 of it, and some lie between.", "The hybrid's gaps of these glasses can miss those of real films by about 2 eV either way. Silica's is 9.9 eV against a measured 8.9 (Afanas'ev and Stesmans, 2000)."], "quench_ps": 13.8, "partly_crystallised": false, "density_g_cm3": 4.773, "optical_permittivity_zz": 3.634, "gap_ev": {"r2scan": 4.322, "hse06": 5.362, "dielectric_dependent_pbe0": 6.327, "dielectric_dependent_pbe0_with_vibrations": 6.174}, "cations": {"Be": {"anions_around": 3.444, "median_bond_angstrom": 1.571}, "Y": {"anions_around": 6.306, "median_bond_angstrom": 2.287}}, "largest_force_left_ev_angstrom": 0.053, "structure_from_learned_potential": {"lattice_angstrom": [[11.457, 0.0, 0.0], [0.0, 11.457, 0.0], [0.0, 0.0, 11.457]], "sites_fractional": [["O", 0.361, 0.2001, 0.7741], ["O", 0.1454, 0.2731, 0.0108], ["O", 0.4518, 0.3758, 0.2374], ["Y", 0.0091, 0.4055, 0.033], ["O", 0.2754, 0.0502, 0.5066], ["O", 0.664, 0.1725, 0.1779], ["Y", 0.7001, 0.3555, 0.9876], ["Y", 0.7118, 0.8972, 0.9137], ["Y", 0.429, 0.1389, 0.5974], ["O", 0.7764, 0.064, 0.8107], ["Y", 0.1194, 0.3569, 0.3217], ["O", 0.4803, 0.1991, 0.3946], ["O", 0.1508, 0.411, 0.6591], ["Y", 0.7045, 0.3538, 0.6314], ["Y", 0.4445, 0.8757, 0.1322], ["O", 0.9453, 0.7946, 0.2355], ["Y", 0.4451, 0.6422, 0.9412], ["Y", 0.4656, 0.3588, 0.8149], ["O", 0.2596, 0.231, 0.2183], ["O", 0.0348, 0.4076, 0.838], ["Be", 0.6703, 0.1438, 0.7899], ["Y", 0.2156, 0.8968, 0.413], ["Y", 0.4418, 0.078, 0.9052], ["Y", 0.7542, 0.7596, 0.1893], ["O", 0.1743, 0.6899, 0.3091], ["O", 0.3318, 0.7824, 0.5345], ["Y", 0.9097, 0.9318, 0.3755], ["O", 0.3777, 0.5592, 0.1044], ["O", 0.2703, 0.4723, 0.4539], ["O", 0.3762, 0.8289, 0.3069], ["Be", 0.6469, 0.0304, 0.1432], ["O", 0.8549, 0.1145, 0.3624], ["O", 0.1534, 0.466, 0.1652], ["O", 0.5699, 0.7586, 0.8512], ["Y", 0.9474, 0.1123, 0.8864], ["O", 0.5194, 0.5816, 0.3957], ["Be", 0.0212, 0.3616, 0.7026], ["O", 0.5097, 0.3402, 0.6229], ["O", 0.9538, 0.3261, 0.2115], ["Be", 0.2318, 0.3894, 0.5556], ["O", 0.8293, 0.4783, 0.9173], ["O", 0.2937, 0.2715, 0.5328], ["O", 0.8977, 0.4165, 0.6647], ["Y", 0.993, 0.6564, 0.3783], ["Y", 0.9678, 0.7329, 0.9395], ["Be", 0.8963, 0.9613, 0.0649], ["Be", 0.2154, 0.1695, 0.4871], ["O", 0.3266, 0.7757, 0.0174], ["O", 0.8878, 0.6531, 0.5442], ["O", 0.8966, 0.9725, 0.5718], ["Y", 0.9587, 0.7969, 0.6539], ["O", 0.0941, 0.7788, 0.7938], ["Y", 0.5358, 0.8834, 0.4062], ["Y", 0.9404, 0.1585, 0.5524], ["O", 0.5762, 0.5002, 0.9042], ["O", 0.5782, 0.9931, 0.0213], ["O", 0.5732, 0.0286, 0.5135], ["Y", 0.3334, 0.6488, 0.4079], ["O", 0.0901, 0.5895, 0.9754], ["O", 0.8647, 0.2502, 0.9937], ["O", 0.7507, 0.1739, 0.5827], ["O", 0.787, 0.817, 0.7452], ["Y", 0.6952, 0.6609, 0.4904], ["Be", 0.8669, 0.556, 0.6433], ["O", 0.019, 0.2146, 0.7199], ["O", 0.7838, 0.728, 0.9959], ["O", 0.5581, 0.995, 0.2494], ["O", 0.5907, 0.7974, 0.5766], ["O", 0.0924, 0.2016, 0.4444], ["Y", 0.2041, 0.6531, 0.1218], ["O", 0.295, 0.4262, 0.8819], ["Be", 0.9168, 0.4768, 0.8132], ["Y", 0.7102, 0.9678, 0.6387], ["O", 0.0454, 0.823, 0.4762], ["O", 0.6532, 0.2749, 0.812], ["Y", 0.5472, 0.538, 0.2045], ["O", 0.4609, 0.2606, 0.0015], ["O", 0.1433, 0.0686, 0.9014], ["O", 0.1064, 0.9589, 0.2648], ["Y", 0.8173, 0.429, 0.3117], ["Y", 0.4341, 0.7954, 0.6982], ["O", 0.9236, 0.6116, 0.7661], ["O", 0.3597, 0.9349, 0.8001], ["Y", 0.1673, 0.1012, 0.1125], ["O", 0.9078, 0.9214, 0.9391], ["Y", 0.4563, 0.1816, 0.202], ["O", 0.5708, 0.7241, 0.1437], ["O", 0.3418, 0.6499, 0.7814], ["O", 0.7771, 0.9601, 0.1319], ["O", 0.5683, 0.0618, 0.7516], ["O", 0.3416, 0.0327, 0.074], ["Y", 0.7178, 0.6274, 0.8321], ["Y", 0.855, 0.1709, 0.173], ["Y", 0.3079, 0.3775, 0.0834], ["Y", 0.4539, 0.3786, 0.436], ["O", 0.9791, 0.0611, 0.0898], ["Be", 0.059, 0.8578, 0.1888], ["O", 0.7047, 0.4438, 0.156], ["Y", 0.1725, 0.558, 0.7983], ["O", 0.6845, 0.3572, 0.4315], ["O", 0.717, 0.5507, 0.6501], ["O", 0.988, 0.4711, 0.3931], ["Y", 0.6659, 0.159, 0.4022], ["Y", 0.1861, 0.2551, 0.8238], ["O", 0.788, 0.6151, 0.3179], ["Y", 0.2098, 0.888, 0.9025], ["O", 0.0987, 0.8198, 0.0664], ["O", 0.7311, 0.8402, 0.3799]]}, "structure_after_r2scan": {"lattice_angstrom": [[11.462, -0.217, -0.014], [-0.217, 11.525, -0.017], [-0.014, -0.017, 11.302]], "sites_fractional": [["O", 0.3604, 0.1981, 0.7724], ["O", 0.1462, 0.275, 0.0087], ["O", 0.4563, 0.3777, 0.2362], ["Y", 0.0111, 0.4042, 0.0345], ["O", 0.2674, 0.0531, 0.5058], ["O", 0.6658, 0.1765, 0.1688], ["Y", 0.6975, 0.3446, 0.9936], ["Y", 0.7122, 0.8931, 0.9108], ["Y", 0.4267, 0.1334, 0.5916], ["O", 0.7758, 0.0596, 0.8092], ["Y", 0.117, 0.3642, 0.3256], ["O", 0.4792, 0.1992, 0.3961], ["O", 0.151, 0.4109, 0.6602], ["Y", 0.7042, 0.3509, 0.6316], ["Y", 0.4452, 0.8727, 0.1225], ["O", 0.949, 0.7994, 0.2343], ["Y", 0.4294, 0.6249, 0.9257], ["Y", 0.4679, 0.3552, 0.8142], ["O", 0.264, 0.2303, 0.2155], ["O", 0.0335, 0.4118, 0.8397], ["Be", 0.6724, 0.1374, 0.7806], ["Y", 0.2205, 0.8938, 0.4125], ["Y", 0.4472, 0.0787, 0.8995], ["Y", 0.7587, 0.7657, 0.1969], ["O", 0.1718, 0.6884, 0.3143], ["O", 0.3433, 0.7861, 0.5249], ["Y", 0.921, 0.9393, 0.3783], ["O", 0.3824, 0.5663, 0.1111], ["O", 0.2695, 0.4696, 0.452], ["O", 0.3687, 0.8286, 0.2949], ["Be", 0.6452, 0.0327, 0.139], ["O", 0.8528, 0.1158, 0.3647], ["O", 0.1591, 0.4666, 0.1662], ["O", 0.5644, 0.7493, 0.8552], ["Y", 0.9467, 0.1117, 0.8867], ["O", 0.5194, 0.5782, 0.3999], ["Be", 0.0199, 0.3633, 0.7058], ["O", 0.512, 0.341, 0.6226], ["O", 0.9523, 0.3296, 0.2137], ["Be", 0.233, 0.388, 0.5572], ["O", 0.825, 0.4727, 0.9193], ["O", 0.2937, 0.2721, 0.5357], ["O", 0.8974, 0.4177, 0.6668], ["Y", 0.9898, 0.6612, 0.3815], ["Y", 0.9677, 0.7325, 0.9462], ["Be", 0.8952, 0.9626, 0.0669], ["Be", 0.2113, 0.1717, 0.4872], ["O", 0.3281, 0.7679, 0.0051], ["O", 0.889, 0.6534, 0.5496], ["O", 0.9016, 0.9781, 0.5756], ["Y", 0.9573, 0.8019, 0.6576], ["O", 0.0924, 0.778, 0.7967], ["Y", 0.5383, 0.8692, 0.3924], ["Y", 0.9348, 0.1643, 0.5535], ["O", 0.5735, 0.496, 0.9095], ["O", 0.579, 0.9906, 0.0163], ["O", 0.5655, 0.018, 0.5046], ["Y", 0.3347, 0.6457, 0.4043], ["O", 0.0886, 0.5921, 0.9803], ["O", 0.8658, 0.2485, 0.9938], ["O", 0.7437, 0.1692, 0.5855], ["O", 0.7819, 0.8138, 0.7418], ["Y", 0.6958, 0.6598, 0.496], ["Be", 0.865, 0.557, 0.6481], ["O", 0.0163, 0.2183, 0.7229], ["O", 0.78, 0.7259, 0.0009], ["O", 0.5565, 0.0015, 0.2475], ["O", 0.5917, 0.7939, 0.5727], ["O", 0.0894, 0.2059, 0.4452], ["Y", 0.2076, 0.6565, 0.124], ["O", 0.3045, 0.4395, 0.8846], ["Be", 0.9136, 0.4757, 0.816], ["Y", 0.7087, 0.962, 0.6285], ["O", 0.0471, 0.8264, 0.4802], ["O", 0.6487, 0.2655, 0.8127], ["Y", 0.5524, 0.543, 0.2053], ["O", 0.4608, 0.2591, 0.0022], ["O", 0.1416, 0.0703, 0.8961], ["O", 0.1111, 0.9631, 0.2666], ["Y", 0.8159, 0.4307, 0.3112], ["Y", 0.4373, 0.8001, 0.6959], ["O", 0.9218, 0.6117, 0.7729], ["O", 0.3592, 0.9371, 0.7946], ["Y", 0.1698, 0.1005, 0.1094], ["O", 0.9086, 0.9187, 0.9411], ["Y", 0.4561, 0.1828, 0.1995], ["O", 0.5728, 0.7413, 0.1898], ["O", 0.3343, 0.6517, 0.7626], ["O", 0.7751, 0.9636, 0.1312], ["O", 0.5682, 0.0527, 0.7427], ["O", 0.3384, 0.0251, 0.0638], ["Y", 0.714, 0.6209, 0.8399], ["Y", 0.8565, 0.1703, 0.1738], ["Y", 0.3114, 0.3806, 0.0869], ["Y", 0.4537, 0.3785, 0.4367], ["O", 0.9803, 0.0629, 0.0926], ["Be", 0.0637, 0.862, 0.1888], ["O", 0.7047, 0.4473, 0.1555], ["Y", 0.1642, 0.5638, 0.796], ["O", 0.6886, 0.352, 0.4319], ["O", 0.717, 0.5469, 0.6538], ["O", 0.988, 0.4767, 0.3931], ["Y", 0.6614, 0.1519, 0.3987], ["Y", 0.1876, 0.256, 0.8209], ["O", 0.7887, 0.6169, 0.3216], ["Y", 0.212, 0.8923, 0.902], ["O", 0.1063, 0.8229, 0.0677], ["O", 0.7435, 0.8461, 0.388]]}, "run_times": ["r²SCAN and HSE06 on the channel's crystal in our DFT code (8 atoms): 26 s on 16 vCPUs (Intel Xeon).", "melt, quench and vibrations of the glass with PET-MAD, 6 runs (108 atoms): 1,020 to 1,304 s each on 4 vCPUs (Intel Xeon).", "r²SCAN relaxation of the glass in our DFT code, 6 runs (108 atoms): 261 to 373 s each on 16 vCPUs (Intel Xeon).", "levels of the glass in our DFT code, once with HSE06 and twice with dielectric-dependent PBE0, 6 runs (108 atoms): 363 to 672 s each on 16 vCPUs (AMD EPYC, Intel Xeon).", "melt and quench of the insulator on the channel with PET-MAD, 10 runs (224 atoms): 457 to 1,661 s each on 16 vCPUs (AMD EPYC, Intel Xeon).", "r²SCAN relaxation of the stack in our DFT code, 10 runs (224 atoms): 122 to 315 s each on 16 vCPUs (AMD EPYC, Intel Xeon)."]}